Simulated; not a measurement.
{"formula": "ZrTi4Mn5", "space_group": "P4/mmm", "property": "electric field gradients and quadrupole couplings", "method": {"name": "r²SCAN", "program": "dft", "known_error": "In our tests on 74 crystals, none a known magnet or with a U, 83 quadrupole couplings lay typically 10% from the measured ones, but small ones can be far off, and in four salts with nearly degenerate d orbitals Fe's Mössbauer splittings were mostly 1.6 to 3 times too large."}, "notes": ["The gradients are for atoms at rest. Vzz is the tensor's principal value of largest size. A coupling is the size of eQVzz/h, for the isotope's tabulated quadrupole moment Q (Stone, IAEA, INDC(NDS)-0833, 2021). A site's number counts its element's sites in the structure's order.", "The gradients are those of the magnetic state, whose order, uneven filling of the orbitals or slight distortion can give a site a gradient or an asymmetry that the structure's symmetry forbids. Where it makes a site's atoms differ, the largest is given. An NQR line leaves out the hyperfine field of that order, which would split it.", "The remaining notes are on the crystal's structure and ground state.", "r²SCAN can give a metal moments that are too large, or that the real one lacks, and can choose the wrong order.", "r²SCAN's large moments on Mn made several metals' volumes over 5% too large in our tests."], "caution": "Some of these results are doubtful; see the notes after them.", "structure": {"cell": {"a": 3.05, "c": 16.294}, "sites": [["Zr", "1a", 0, 0, 0], ["Ti", "2g", 0, 0, 0.223], ["Ti", "2g", 0, 0, 0.4025], ["Mn", "1d", 0.5, 0.5, 0.5], ["Mn", "2h", 0.5, 0.5, 0.1237], ["Mn", "2h", 0.5, 0.5, 0.313]], "relaxed_in": "r²SCAN", "starting_structure": "a calculated one from the Alexandria database"}, "values": {"sites": {"Zr": {"Vzz_1e21_V_per_m2": -6.37, "asymmetry": 0.0, "isotope": "91Zr", "quadrupole_coupling_size_MHz": 27.1, "highest_NQR_line_MHz": 8.13}, "Ti1": {"Vzz_1e21_V_per_m2": 1.23, "asymmetry": 0.0, "isotope": "49Ti", "quadrupole_coupling_size_MHz": 7.32, "highest_NQR_line_MHz": 1.57}, "Ti2": {"Vzz_1e21_V_per_m2": 0.27, "asymmetry": 0.0, "isotope": "49Ti", "quadrupole_coupling_size_MHz": 1.61, "highest_NQR_line_MHz": 0.344}, "Mn1": {"Vzz_1e21_V_per_m2": -1.62, "asymmetry": 0.0, "Vzz_axis": "along c", "isotope": "55Mn", "quadrupole_coupling_size_MHz": 13.0, "highest_NQR_line_MHz": 3.89}, "Mn2": {"Vzz_1e21_V_per_m2": -1.13, "asymmetry": 0.0, "Vzz_axis": "along c", "isotope": "55Mn", "quadrupole_coupling_size_MHz": 8.99, "highest_NQR_line_MHz": 2.7}, "Mn3": {"Vzz_1e21_V_per_m2": 0.82, "asymmetry": 0.0, "Vzz_axis": "along c", "isotope": "55Mn", "quadrupole_coupling_size_MHz": 6.57, "highest_NQR_line_MHz": 1.97}}}, "ground_state": {"method": "r²SCAN", "program": "dft", "energy_above_hull_meV_per_atom": 25, "magnetic_order": "ferrimagnetic"}, "notes_on_the_results": {"notes": ["By Löwdin's projections, Mn1's d orbitals hold 5.83 electrons, and dxy + dx²−y² − (dxz + dyz)/2 − dz² is −0.03, with z along the axis of Vzz; Mn2's d orbitals hold 5.66 electrons, and dxy + dx²−y² − (dxz + dyz)/2 − dz² is 0.00, with z along the axis of Vzz; Mn3's d orbitals hold 5.96 electrons, and dxy + dx²−y² − (dxz + dyz)/2 − dz² is +0.02, with z along the axis of Vzz. These counts move charge from anions to cations, so they compare only between sites with like neighbours, and to about 0.03 electron. A positive imbalance makes Vzz more positive, but uneven p orbitals, which aren't counted, often outweigh it.", "At Zr, Ti1 and Ti2, a coarser mesh of k-points may change the gradient by up to a quarter, or by 0.04 × 10²¹ V/m² where it is small."]}, "run_times": {"this_property": ["r²SCAN single point with electric field gradients, 2 runs (10 atoms, spin-polarised): 55 s (1,350 k-points) and 66 s (2,646 k-points) on 16 vCPUs (AMD EPYC).", "r²SCAN single point (10 atoms, 576 k-points, spin-polarised): 84 s on 4 vCPUs (AMD EPYC).", "Together these used 38 vCPU-minutes."]}}